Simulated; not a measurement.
{"step": "CHNH2* → CNH2* + H*", "face": "Cu(111)", "about": "Part of a network of reactions for the thermal atomic layer deposition of Cu on itself. The slab was cut from the crystal at rev-vdW-DF2's lattice (a = 3.608 Å), and is 6.2 Å thick, with its lowest 50% of atoms held. In rev-vdW-DF2's tests of this slab with Cl, CO and an adatom, a finer k-mesh than the energies' moved an energy of adsorption by up to 0.02 eV (1.4%), a wider cell (where the site was the same) by 0.03 eV (2.2%), and more held layers by 0.04 eV (3.0%), where the percentages are of those energies' mean size.", "method": "Plane-wave PAW DFT in our DFT code. rev-vdW-DF2 made the structures and vibrations, from starts that learned potentials proposed, and r²SCAN+rVV10, optB88-vdW and RPBE are single points on those structures. optB88-vdW is close kin to rev-vdW-DF2, so their agreement shows little, and RPBE has no dispersion, so it binds large fragments too weakly. A star marks what is adsorbed. Each fragment is alone in its cell on a clean face, where a film that grows is crowded and rough. Energies are electronic, with no zero-point energy unless they say so. The slab is Cu64, with its lowest 32 atoms held, in a cell of 0.90 nm² by 22.5 Å, with a dipole correction. Its k-mesh is 2×2 shifted for structures and 4×4 shifted for energies, which are extrapolated from a Gaussian smearing of 0.2 eV. Each energy had a search for lower electronic states. rev-vdW-DF2's also tested for a magnet, and the other methods have spin only where it found one. Wavenumbers are with the slab held still, so by the reduced mass the stretch of a bond to one of its atoms is too low, by up to about half where that atom is much the lighter. Reactants and products are each at their lowest found, and apart, from runs that aren't among those timed here. Atoms count as bonded within 1.22 times the sum of their covalent radii plus 0.1 Å, and hollows of different stacking aren't told apart.", "search": "The learned potential PET-MAD began 18 scans and 40 guesses with the bonds half made, and refined the lowest, which it also tried at 24 other places. Another learned potential climbed from 32 copies of the lowest tops. DFT tried 3 of the lowest paths, and a lower one may exist. Moves between sites and conformers are taken to be faster than the step. One calculator jumped between all these structures, which is the likely cause of any warning on its trajectory's energy.", "known_errors": ["Against 15 barriers of small molecules on Ru, Rh, Ir and NiAl, derived from measurements (three are those of functionals that match molecular beams, one of them RPBE), the mean absolute error was 0.41 eV (46% of the mean size) in rev-vdW-DF2, 0.50 (55%) in r²SCAN+rVV10, 0.35 (39%) in optB88-vdW and 0.16 (18%) in RPBE. On average rev-vdW-DF2 put the 7 from the gas 0.56 eV (77%) too low, the 5 splittings on the surface 0.29 eV (31%) too low and the 3 recombinations 0.28 eV (22%) too high. In rev-vdW-DF2, 29 differences between them of over 0.2 eV (0.87 on average) were 58% off, and 86% had the right sign. So rev-vdW-DF2 missed our pass mark (0.2 eV and 25%, with differences under 50% off and 85% right in sign). RPBE met it. Trends between faces are barely tested. No measured case had a halogen, a precursor or a large ligand, or was on Mo or a silicide.", "A random 162 steps were searched again on PET-MAD alone, about three times as hard and from another seed. In rev-vdW-DF2 its top was over 0.1 eV lower (about 14% of a typical barrier) in 24, and that much higher in 11. Only 10 of the lower ones were converged saddles that lead to the products, and those were at most 0.5 eV lower.", "As a test of the program alone, VASP made r²SCAN+rVV10 single points on the same structures for 1099 steps of smaller fragments without spin. Its barriers differed from our DFT code's by a mean 0.004 eV (0.6% of their mean size), and by at most 0.03."], "outcome": "The top is a saddle that was converged on DFT's forces, with a negative curvature along its mode. DFT relaxations from its two sides gave the structures before and after it. Those could stop at 0.05 eV/Å, so either may be a shelf and no true minimum.", "top_above_the_reactants_eV": {"rev-vdW-DF2": 0.81, "r²SCAN+rVV10": 0.7, "optB88-vdW": 0.9, "RPBE": 0.9, "range": "0.20 eV, 24% of their mean size (0.20 eV without RPBE)"}, "reaction_energy_eV": {"rev-vdW-DF2": 0.13, "r²SCAN+rVV10": -0.02, "optB88-vdW": 0.2, "RPBE": 0.2, "range": "0.22 eV, 160% of their mean size (0.22 eV without RPBE)", "signs": "too near zero to tell"}, "rates": {"about": "By transition-state theory, at kT/h over the highest in free energy of the top and the two sides, with no tunnelling, diffusion or count of equivalent paths. Where two fragments meet, a constant is per site, and is to be multiplied by both coverages. The adsorbate's atoms vibrate harmonically on a rigid slab, with imaginary modes and those under 50 cm⁻¹ raised to that, which understates the entropy of what is loosely bound.", "°C": [200, 300, 400], "forward": {"rev-vdW-DF2_zero_point_change_to_the_top_eV": -0.17, "rev-vdW-DF2_prefactor_over_the_top_at_300_°C_per_s": "3.0e+12", "log10_rate_constant_per_s": {"rev-vdW-DF2": [5.7, 6.9, 7.8], "r²SCAN+rVV10": [6.8, 7.8, 8.6], "optB88-vdW": [4.7, 6.1, 7.1], "RPBE": [4.6, 6.1, 7.1], "range": [2.2, 1.7, 1.5], "range_without_RPBE": [2.1, 1.7, 1.5]}}, "backward": {"rev-vdW-DF2_zero_point_change_to_the_top_eV": -0.05, "rev-vdW-DF2_prefactor_over_the_top_at_300_°C_per_s": "1.2e+13", "log10_rate_constant_per_s": {"rev-vdW-DF2": [6.3, 7.6, 8.4], "r²SCAN+rVV10": [5.8, 7.1, 8.0], "optB88-vdW": [6.1, 7.4, 8.3], "RPBE": [6.0, 7.3, 8.2], "range": [0.5, 0.5, 0.4], "range_without_RPBE": [0.5, 0.5, 0.4]}}}, "in_rev-vdW-DF2": {"apart": {"CHNH2*": "C to 2 Cu", "CNH2*": "C to 3 Cu", "H*": "H to 3 Cu"}, "along_the_path": {"before": {"eV_against_the_top_on_the_structures_mesh": -0.83, "parting_C1–H2_Å": 1.1, "bonded": "C to 2 Cu"}, "top": {"eV_against_the_top_on_the_structures_mesh": 0.0, "parting_C1–H2_Å": 1.57, "bonded": "C to 3 Cu; H to 2 Cu"}, "after": {"eV_against_the_top_on_the_structures_mesh": -0.63, "parting_C1–H2_Å": 2.73, "bonded": "C to 3 Cu; H to 3 Cu"}}, "at_the_top": {"bonds_to_the_slab_Å": {"C1–Cu(s)": [1.93, 1.96, 2.13], "H2–Cu(s)": [1.63, 1.85]}, "own_bonds_Å": {"C1–N3": 1.34, "N3–H4": 1.02, "N3–H5": 1.02}, "bader_charge_e": -0.34, "bader_charges_e": {"C1": 0.08, "H2": -0.1, "N3": -1.13, "H4": 0.4, "H5": 0.4}, "work_function_eV": {"clean": 5.02, "with_it": 4.01}, "d_band_centre_of_the_bonded_atoms_when_clean_eV": -2.44, "largest_move_of_a_slab_atom_Å": 0.16, "wavenumbers_cm-1": "860i 100 154 255 324 374 407 462 578 1088 1305 1380 1571 3395 3503", "structure_Å": "C1 0.00 0.00 1.34; H2 1.56 -0.09 1.18; N3 -0.23 0.07 2.66; H4 0.16 0.81 3.25; H5 -0.86 -0.59 3.11; Cu(s) -1.45 0.89 0.06; Cu(s) -0.30 -1.41 0.06; Cu(s) 1.10 1.03 0.09; Cu(s) 2.34 -1.30 0.02"}}, "run_times": ["a search for a fragment's poses with the learned potential PET-MAD (69 atoms): 125 s on 16 vCPUs (AMD EPYC).", "a search for a step's saddles with the learned potential PET-MAD (69 atoms): 308 s on 16 vCPUs (Intel Xeon).", "rev-vdW-DF2 search for a saddle and its ends in our DFT code, with the learned potential PET-MAD choosing the steps (69 atoms): 472 s on 16 vCPUs (AMD EPYC).", "rev-vdW-DF2 relaxation of a slab in our DFT code (64 atoms): 33 s on 16 vCPUs (AMD EPYC).", "rev-vdW-DF2 single point on a slab in our DFT code, with a search for lower electronic states, 3 runs (64 to 69 atoms): 61 to 550 s each on 16 vCPUs (AMD EPYC, Intel Xeon).", "r²SCAN+rVV10 single point on a slab in our DFT code, with a search for lower electronic states, 2 runs (64 to 69 atoms): 156 to 461 s each on 16 vCPUs (AMD EPYC, Intel Xeon).", "optB88-vdW single point on a slab in our DFT code, with a search for lower electronic states, 2 runs (64 to 69 atoms): 51 to 169 s each on 16 vCPUs (AMD EPYC, Intel Xeon).", "RPBE single point on a slab in our DFT code, with a search for lower electronic states, 2 runs (64 to 69 atoms): 42 to 66 s each on 16 vCPUs (AMD EPYC, Intel Xeon).", "searches for saddles and their ends with a learned potential, and not DFT (69 atoms): 20 s on one shared H100.", "rev-vdW-DF2 force constants of an adsorbate by finite differences in our DFT code (69 atoms): 398 s on 16 vCPUs (AMD EPYC)."]}